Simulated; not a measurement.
{"formula": "LaZn4", "space_group": "I4/mmm", "property": "plasma frequency and Fermi velocity", "method": {"name": "r²SCAN", "program": "The DFT code and BoltzTraP2 26.3.1", "known_error": "In our tests on 28 metals, its plasma frequencies missed the measured ones by 13% in the median and were mostly too high, most of all in the magnets Fe and FeSn, at 1.7 and 2.6 times the measured."}, "notes": ["BoltzTraP2 interpolated the bands from 180 irreducible k-points. The sums over the Fermi surface are at 300 K, without spin–orbit coupling. The plasma frequency is Drude's, unscreened. All electrons are taken to have one mean free path λ, which isn't calculated. Correlations that make electrons heavier are left out.", "The remaining notes are on the crystal's structure and ground state.", "A measured crystal that otherwise matches it is reported with a distortion to a lower symmetry, which the calculated one lacks."], "values": {"plasma_frequency_eV": 5.08, "rms_fermi_velocity_1e5_m_per_s": 5.3, "resistivity_times_mean_free_path_1e-16_ohm_m2": 11.1, "lowest_plasma_frequency_eV": 4.59, "highest_plasma_frequency_eV": 5.31, "resistivity_times_mean_free_path_along_best_axis_1e-16_ohm_m2": 10.1, "resistivity_times_mean_free_path_along_worst_axis_1e-16_ohm_m2": 14.0}, "structure": {"cell": {"a": 4.367, "c": 10.155}, "sites": [["La", "2a", 0, 0, 0], ["Zn", "4d", 0, 0.5, 0.25], ["Zn", "4e", 0, 0, 0.3787]], "relaxed_in": "r²SCAN", "starting_structure": "a calculated one from the Alexandria database"}, "ground_state": {"method": "r²SCAN", "program": "dft", "energy_above_hull_meV_per_atom": 7, "magnetic_order": "none"}, "notes_on_the_results": {"notes": ["The plasma frequency is 5.31 eV in the ab plane and 4.59 along c, with a root mean square of 5.08. On their own k-mesh, these sums have 0.68 states per eV and atom at the Fermi level.", "The resistivity times λ is 10.1 × 10⁻¹⁶ Ω m² in the ab plane and 14.0 along c, with a harmonic mean of 11.1.", "The remaining notes are on the crystal's structure and ground state.", "The crystal lies 7 meV per atom above another structure of this formula, a measured one (COD 2018489) in space group Cmcm."]}, "run_times": {"this_property": ["r²SCAN single point with band energies, 3 runs (5 atoms, 512 k-points): from 7 s (bands at 89 k-points) to 16 s (bands at 320 k-points) on 4 vCPUs (AMD EPYC), summing to 33 s.", "BoltzTraP2, band interpolation and Boltzmann transport, 2 runs (5 atoms, 4 bands): 8 s (89 irreducible k-points) and 8 s (180 irreducible k-points) on 4 vCPUs (AMD EPYC).", "Together these used 3.3 vCPU-minutes."]}}